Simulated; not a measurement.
{"series": "Core levels after adsorption of the methylaluminium chlorides on bare Rh(111)", "what_changes": "the number of Cl", "about": "These values are gathered from the members' own records, and the series may have further members that aren't given here. A pair of members is compared in the methods that have both. The methods disagree on it if two put it in opposite orders, each by more than any stated margin, and it's otherwise too close to tell if one is within that margin. Signs are counted likewise. A percentage is null where the mean size is within the margin. Agreement between methods doesn't show that they're right.", "quantities": [{"quantity": "Al 2p3/2 binding energy from the Fermi level, in eV", "methods_and_checks": ["Plane-wave PAW DFT in VASP 6.6.1, as the difference of total energies with and without a core hole, corrected on a surface for the hole's periodic images. Each functional takes the same structure, which r²SCAN+rVV10 in our DFT code relaxed, mostly from a learned potential's proposal. Each element's binding energies are tied to one measured line, so the functionals' agreement on their size shows little, and it's their changes between members that test them. The runs have a frozen core, and on our test molecules r²SCAN's 2p shifts of Al, Si, P and S were on average 6 to 7% larger than all-electron PySCF's, by up to 0.6 eV, and some metals' were off by as large a share or more. A small shift whose initial- and final-state parts nearly cancel can be off by a larger one. A member with unlike atoms of an element gives the sort that its note names. Unless the quantity names an element, that atom can be of another element from one member to the next, as the one that binds comes first. Outside metals each face has its own zero, its vacuum level, so a change of binding energy between faces includes that of their potentials, and spectra wouldn't show it as it stands. Members can differ in their site and coverage, and their own records have the known errors."], "members": [{"member": "AlMe3", "note": "2p3/2 of Al in AlMe3, bonded to 3 C, and to 3 Rh of the surface; its sort is unchecked against measurements", "r²SCAN": 72.75, "RPBE": 72.78, "PBEsol": 72.68}, {"member": "AlMe2Cl", "note": "2p3/2 of Al in AlMe2Cl, bonded to Cl and 2 C, and to 3 Rh of the surface; its sort is unchecked against measurements", "r²SCAN": 73.42, "RPBE": 73.38, "PBEsol": 73.28}, {"member": "AlMeCl2", "note": "2p3/2 of Al in AlMeCl2, bonded to 2 Cl and C, and to 3 Rh of the surface; its sort is unchecked against measurements", "r²SCAN": 73.44, "RPBE": 73.39, "PBEsol": 73.29}, {"member": "AlCl3", "note": "2p3/2 of Al in AlCl3, bonded to 3 Cl, and to 3 Rh of the surface; its sort is unchecked against measurements", "r²SCAN": 73.59, "RPBE": 73.54, "PBEsol": 73.44}], "agreement": {"margin": 0.1, "all methods": {"on_each_member's_sign": {"agree": 4, "disagree": 0}, "on_each_pair's_order": {"agree": 5, "disagree": 0, "too_close_to_tell": 1}}, "RPBE against r²SCAN": {"on_each_member's_sign": {"agree": 4, "disagree": 0}, "on_each_pair's_order": {"agree": 5, "disagree": 0, "too_close_to_tell": 1}, "mean_difference": -0.0275, "mean_absolute_difference_as_percent_of_the_mean_size": 0.1, "mean_absolute_difference_in_changes_between_members_as_percent_of_their_mean_size": 9.8}, "PBEsol against r²SCAN": {"on_each_member's_sign": {"agree": 4, "disagree": 0}, "on_each_pair's_order": {"agree": 5, "disagree": 0, "too_close_to_tell": 1}, "mean_difference": -0.127, "mean_absolute_difference_as_percent_of_the_mean_size": 0.2, "mean_absolute_difference_in_changes_between_members_as_percent_of_their_mean_size": 9.8}}}, {"quantity": "shift of the named atom's line from the free molecule's, in eV", "methods_and_checks": ["Plane-wave PAW DFT in VASP 6.6.1, as the difference of total energies with and without a core hole, corrected on a surface for the hole's periodic images. Each functional takes the same structure, which r²SCAN+rVV10 in our DFT code relaxed, mostly from a learned potential's proposal. Each element's binding energies are tied to one measured line, so the functionals' agreement on their size shows little, and it's their changes between members that test them. The runs have a frozen core, and on our test molecules r²SCAN's 2p shifts of Al, Si, P and S were on average 6 to 7% larger than all-electron PySCF's, by up to 0.6 eV, and some metals' were off by as large a share or more. A small shift whose initial- and final-state parts nearly cancel can be off by a larger one. A member with unlike atoms of an element gives the sort that its note names. Unless the quantity names an element, that atom can be of another element from one member to the next, as the one that binds comes first. Outside metals each face has its own zero, its vacuum level, so a change of binding energy between faces includes that of their potentials, and spectra wouldn't show it as it stands. Members can differ in their site and coverage, and their own records have the known errors."], "members": [{"member": "AlMe3", "note": "2p3/2 of Al in AlMe3, bonded to 3 C, and to 3 Rh of the surface; counted from free AlMe3's Al bonded to 3 C; its sort is unchecked against measurements", "r²SCAN": -1.45, "RPBE": -1.53, "PBEsol": -1.35}, {"member": "AlMe2Cl", "note": "2p3/2 of Al in AlMe2Cl, bonded to Cl and 2 C, and to 3 Rh of the surface; counted from free AlMe2Cl's Al bonded to 2 C and Cl; its sort is unchecked against measurements", "r²SCAN": -1.9, "RPBE": -1.99, "PBEsol": -1.8}, {"member": "AlMeCl2", "note": "2p3/2 of Al in AlMeCl2, bonded to 2 Cl and C, and to 3 Rh of the surface; counted from free AlMeCl2's Al bonded to C and 2 Cl; its sort is unchecked against measurements", "r²SCAN": -2.97, "RPBE": -3.0, "PBEsol": -2.81}, {"member": "AlCl3", "note": "2p3/2 of Al in AlCl3, bonded to 3 Cl, and to 3 Rh of the surface; counted from free AlCl3's Al bonded to 3 Cl; its sort is unchecked against measurements", "r²SCAN": -3.91, "RPBE": -3.88, "PBEsol": -3.68}], "agreement": {"margin": 0.1, "all methods": {"on_each_member's_sign": {"agree": 4, "disagree": 0}, "on_each_pair's_order": {"agree": 6, "disagree": 0}}, "RPBE against r²SCAN": {"on_each_member's_sign": {"agree": 4, "disagree": 0}, "on_each_pair's_order": {"agree": 6, "disagree": 0}, "mean_difference": -0.0425, "mean_absolute_difference_as_percent_of_the_mean_size": 2.2, "mean_absolute_difference_in_changes_between_members_as_percent_of_their_mean_size": 4.9}, "PBEsol against r²SCAN": {"on_each_member's_sign": {"agree": 4, "disagree": 0}, "on_each_pair's_order": {"agree": 6, "disagree": 0}, "mean_difference": 0.147, "mean_absolute_difference_as_percent_of_the_mean_size": 5.8, "mean_absolute_difference_in_changes_between_members_as_percent_of_their_mean_size": 5.3}}}, {"quantity": "C 1s binding energy from the Fermi level, in eV", "methods_and_checks": ["Plane-wave PAW DFT in VASP 6.6.1, as the difference of total energies with and without a core hole, corrected on a surface for the hole's periodic images. Each functional takes the same structure, which r²SCAN+rVV10 in our DFT code relaxed, mostly from a learned potential's proposal. Each element's binding energies are tied to one measured line, so the functionals' agreement on their size shows little, and it's their changes between members that test them. The runs have a frozen core, and on our test molecules r²SCAN's 2p shifts of Al, Si, P and S were on average 6 to 7% larger than all-electron PySCF's, by up to 0.6 eV, and some metals' were off by as large a share or more. A small shift whose initial- and final-state parts nearly cancel can be off by a larger one. A member with unlike atoms of an element gives the sort that its note names. Unless the quantity names an element, that atom can be of another element from one member to the next, as the one that binds comes first. Outside metals each face has its own zero, its vacuum level, so a change of binding energy between faces includes that of their potentials, and spectra wouldn't show it as it stands. Members can differ in their site and coverage, and their own records have the known errors."], "members": [{"member": "AlMe3", "note": "1s of C in AlMe3, bonded to 3 H and Al, and to Rh of the surface; its sort is unchecked against measurements", "r²SCAN": 283.63, "RPBE": 283.68, "PBEsol": 283.68}, {"member": "AlMe2Cl", "note": "1s of C in AlMe2Cl, bonded to 3 H and Al, and to Rh of the surface; its sort is unchecked against measurements", "r²SCAN": 283.68, "RPBE": 283.71, "PBEsol": 283.72}, {"member": "AlMeCl2", "note": "1s of C in AlMeCl2, bonded to 3 H and Al, and to Rh of the surface; its sort is unchecked against measurements", "r²SCAN": 283.56, "RPBE": 283.6, "PBEsol": 283.6}], "agreement": {"margin": 0.1, "all methods": {"on_each_member's_sign": {"agree": 3, "disagree": 0}, "on_each_pair's_order": {"agree": 1, "disagree": 0, "too_close_to_tell": 2}}, "RPBE against r²SCAN": {"on_each_member's_sign": {"agree": 3, "disagree": 0}, "on_each_pair's_order": {"agree": 1, "disagree": 0, "too_close_to_tell": 2}, "mean_difference": 0.04, "mean_absolute_difference_as_percent_of_the_mean_size": 0.0, "mean_absolute_difference_in_changes_between_members_as_percent_of_their_mean_size": null}, "PBEsol against r²SCAN": {"on_each_member's_sign": {"agree": 3, "disagree": 0}, "on_each_pair's_order": {"agree": 1, "disagree": 0, "too_close_to_tell": 2}, "mean_difference": 0.0433, "mean_absolute_difference_as_percent_of_the_mean_size": 0.0, "mean_absolute_difference_in_changes_between_members_as_percent_of_their_mean_size": null}}}, {"quantity": "shift from the substrate's own line, of a surface atom that the species has changed, in eV", "methods_and_checks": ["Plane-wave PAW DFT in VASP 6.6.1, as the difference of total energies with and without a core hole, corrected on a surface for the hole's periodic images. Each functional takes the same structure, which r²SCAN+rVV10 in our DFT code relaxed, mostly from a learned potential's proposal. Each element's binding energies are tied to one measured line, so the functionals' agreement on their size shows little, and it's their changes between members that test them. The runs have a frozen core, and on our test molecules r²SCAN's 2p shifts of Al, Si, P and S were on average 6 to 7% larger than all-electron PySCF's, by up to 0.6 eV, and some metals' were off by as large a share or more. A small shift whose initial- and final-state parts nearly cancel can be off by a larger one. A member with unlike atoms of an element gives the sort that its note names. Unless the quantity names an element, that atom can be of another element from one member to the next, as the one that binds comes first. Outside metals each face has its own zero, its vacuum level, so a change of binding energy between faces includes that of their potentials, and spectra wouldn't show it as it stands. Members can differ in their site and coverage, and their own records have the known errors."], "members": [{"member": "AlMe3", "note": "3d5/2 of surface Rh bonded to 9 Rh, and to C and Al of the species; its sort is unchecked against measurements", "r²SCAN": -0.01, "RPBE": -0.06, "PBEsol": -0.09}, {"member": "AlMe2Cl", "note": "3d5/2 of surface Rh bonded to 9 Rh, and to C and Al of the species; its sort is unchecked against measurements", "r²SCAN": -0.01, "RPBE": -0.06, "PBEsol": -0.09}, {"member": "AlMeCl2", "note": "3d5/2 of surface Rh bonded to 9 Rh, and to C and Al of the species; its sort is unchecked against measurements", "r²SCAN": -0.01, "RPBE": -0.06, "PBEsol": -0.1}, {"member": "AlCl3", "note": "3d5/2 of surface Rh bonded to 9 Rh, and to Cl and Al of the species; its sort is unchecked against measurements", "r²SCAN": -0.22, "RPBE": -0.24, "PBEsol": -0.24}], "agreement": {"margin": 0.1, "all methods": {"on_each_member's_sign": {"agree": 1, "disagree": 0, "too_close_to_tell": 3}, "on_each_pair's_order": {"agree": 3, "disagree": 0, "too_close_to_tell": 3}}, "RPBE against r²SCAN": {"on_each_member's_sign": {"agree": 1, "disagree": 0, "too_close_to_tell": 3}, "on_each_pair's_order": {"agree": 3, "disagree": 0, "too_close_to_tell": 3}, "mean_difference": -0.0425, "mean_absolute_difference_as_percent_of_the_mean_size": null, "mean_absolute_difference_in_changes_between_members_as_percent_of_their_mean_size": 14.3}, "PBEsol against r²SCAN": {"on_each_member's_sign": {"agree": 1, "disagree": 0, "too_close_to_tell": 3}, "on_each_pair's_order": {"agree": 3, "disagree": 0, "too_close_to_tell": 3}, "mean_difference": -0.0675, "mean_absolute_difference_as_percent_of_the_mean_size": null, "mean_absolute_difference_in_changes_between_members_as_percent_of_their_mean_size": 33.3}}}, {"quantity": "Cl 2p3/2 binding energy from the Fermi level, in eV", "methods_and_checks": ["Plane-wave PAW DFT in VASP 6.6.1, as the difference of total energies with and without a core hole, corrected on a surface for the hole's periodic images. Each functional takes the same structure, which r²SCAN+rVV10 in our DFT code relaxed, mostly from a learned potential's proposal. Each element's binding energies are tied to one measured line, so the functionals' agreement on their size shows little, and it's their changes between members that test them. The runs have a frozen core, and on our test molecules r²SCAN's 2p shifts of Al, Si, P and S were on average 6 to 7% larger than all-electron PySCF's, by up to 0.6 eV, and some metals' were off by as large a share or more. A small shift whose initial- and final-state parts nearly cancel can be off by a larger one. A member with unlike atoms of an element gives the sort that its note names. Unless the quantity names an element, that atom can be of another element from one member to the next, as the one that binds comes first. Outside metals each face has its own zero, its vacuum level, so a change of binding energy between faces includes that of their potentials, and spectra wouldn't show it as it stands. Members can differ in their site and coverage, and their own records have the known errors."], "members": [{"member": "AlMe2Cl", "note": "2p3/2 of Cl in AlMe2Cl, bonded to Al; its sort is unchecked against measurements", "r²SCAN": 198.64, "RPBE": 198.64, "PBEsol": 198.59}, {"member": "AlMeCl2", "note": "2p3/2 of Cl in AlMeCl2, bonded to Al, and to Rh of the surface; its sort is unchecked against measurements", "r²SCAN": 198.56, "RPBE": 198.58, "PBEsol": 198.56}, {"member": "AlCl3", "note": "2p3/2 of Cl in AlCl3, bonded to Al, and to Rh of the surface; its sort is unchecked against measurements", "r²SCAN": 198.52, "RPBE": 198.54, "PBEsol": 198.52}], "agreement": {"margin": 0.1, "all methods": {"on_each_member's_sign": {"agree": 3, "disagree": 0}, "on_each_pair's_order": {"agree": 0, "disagree": 0, "too_close_to_tell": 3}}, "RPBE against r²SCAN": {"on_each_member's_sign": {"agree": 3, "disagree": 0}, "on_each_pair's_order": {"agree": 0, "disagree": 0, "too_close_to_tell": 3}, "mean_difference": 0.0133, "mean_absolute_difference_as_percent_of_the_mean_size": 0.0, "mean_absolute_difference_in_changes_between_members_as_percent_of_their_mean_size": null}, "PBEsol against r²SCAN": {"on_each_member's_sign": {"agree": 3, "disagree": 0}, "on_each_pair's_order": {"agree": 0, "disagree": 0, "too_close_to_tell": 3}, "mean_difference": -0.0167, "mean_absolute_difference_as_percent_of_the_mean_size": 0.0, "mean_absolute_difference_in_changes_between_members_as_percent_of_their_mean_size": null}}}]}